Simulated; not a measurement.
{"material": "amorphous La₀.₇Y₀.₃O₁.₂₉N₀.₁₄ on 4H-SiC", "family": "amorphous insulators on GaN and silicon carbide", "design": {"channel": "4H-SiC", "host": "La", "guest": "Y", "share": 0.3, "nitrogen": 0.1}, "what": "one periodic stack of partly crystallised La₀.₇Y₀.₃O₁.₂₉N₀.₁₄ and 4H-SiC(0001), with two interfaces", "formula": "La25Y11C120H24N6O57Si120", "method": "Quenched from the melt with the learned potential PET-MAD, and partly relaxed in r²SCAN with the channel's inner planes held. The barriers use this stack's line-up, HSE06 edges for the channel, and dielectric-dependent PBE0 edges for the vibrating glass. The channel is two mirrored halves, whose backs are capped with hydrogen and face each other across a gap.", "check_against_measurements": {"summary": "Barriers for holes were compared with 18 photoemission values from three groups, mostly of simple oxides on GaN. A change of insulator within one group's values was 0.63 eV off, against 1.03 eV for predicting no change, but among the metal oxides alone it was hardly better than predicting no change. Barriers for electrons failed the same check (1.6 eV off, no better than no change), and oxynitrides, the interface's own dipole and the other properties are unchecked.", "properties": {"barrier for holes": {"bar": "missed, with an error in a change of 0.63 eV, where 0.5 was allowed and predicting no change gives 1.03", "least_change_taken_as_resolved": "0.65 eV"}}, "failed": {"barrier for electrons": "an error in a change of 1.63 eV, against a bar of 0.50 and 1.60 for predicting no change"}}, "known_limit": "Against 12 measured cases on GaN and SiC, ten of this method's conduction edges were within about 0.8 eV, as often high as low. MgO's was about 3 eV too low, and that of an oxide of Al and Ti 1.5 eV too high. So a change in the barrier for electrons between insulators was no better than predicting none.", "caveats": ["By our own rule, a cell is partly crystallised if its cations' strongest Bragg peak is over half a perfect crystal's. Glassy ones have 0.15 to 0.4 of it, and some lie between.", "The hybrid's gaps of these glasses can miss those of real films by about 2 eV either way. Silica's is 9.9 eV against a measured 8.9 (Afanas'ev and Stesmans, 2000), and MgO's barriers on GaN are 2.3 eV for holes and 0.1 for electrons, against a measured 1.2 and 2.8 (Supardan and colleagues, 2019)."], "caution": "Some of these results are doubtful; see the notes after them.", "quench_ps": 13.8, "partly_crystallised": true, "strongest_bragg_peak_of_the_cations": 0.601, "barriers_ev": {"electrons": 0.266, "holes": 0.24}, "r2scan_gap_at_one_k_point_ev": 1.613, "largest_force_left_ev_angstrom": 0.467, "structure_from_learned_potential": {"lattice_angstrom": [[9.228, 5.328, 0.0], [-9.228, 5.328, 0.0], [0.0, 0.0, 46.431]], "sites_fractional": [["Si", 0.9994, 0.5022, 0.5908], ["Si", 0.1665, 0.8327, 0.5933], ["Si", 0.9957, 0.998, 0.5918], ["Si", 0.1705, 0.3315, 0.5937], ["Si", 0.3327, 0.6672, 0.5906], ["Si", 0.3339, 0.1619, 0.5901], ["Si", 0.4996, 0.4981, 0.5806], ["Si", 0.6614, 0.8314, 0.5899], ["Si", 0.5, 0.0012, 0.5906], ["Si", 0.6714, 0.3386, 0.5893], ["Si", 0.8288, 0.6657, 0.5906], ["Si", 0.8338, 0.1691, 0.5919], ["C", 0.167, 0.6676, 0.5776], ["C", 0.3317, 0.9961, 0.5768], ["C", 0.166, 0.1647, 0.5779], ["C", 0.3316, 0.4994, 0.5767], ["C", 0.4976, 0.8332, 0.5766], ["C", 0.4997, 0.3303, 0.5758], ["C", 0.6661, 0.6681, 0.5753], ["C", 0.8302, 0.9996, 0.5777], ["C", 0.6678, 0.1684, 0.5772], ["C", 0.8352, 0.5036, 0.576], ["C", 0.9991, 0.8326, 0.5784], ["C", 0.0027, 0.3341, 0.5784], ["Si", 0.1667, 0.6675, 0.5366], ["Si", 0.3321, 0.9984, 0.5363], ["Si", 0.1657, 0.1659, 0.5368], ["Si", 0.3316, 0.4997, 0.5353], ["Si", 0.4993, 0.8337, 0.536], ["Si", 0.4998, 0.3319, 0.5348], ["Si", 0.6676, 0.668, 0.5347], ["Si", 0.833, 0.0005, 0.5365], ["Si", 0.6673, 0.1668, 0.5363], ["Si", 0.8344, 0.5009, 0.5358], ["Si", 0.0007, 0.8334, 0.5369], ["Si", 0.0004, 0.333, 0.537], ["C", 0.1667, 0.5, 0.5225], ["C", 0.3333, 0.8333, 0.5225], ["C", 0.1667, 1.0, 0.5225], ["C", 0.3333, 0.3333, 0.5225], ["C", 0.5, 0.6667, 0.5225], ["C", 0.5, 0.1667, 0.5225], ["C", 0.6667, 0.5, 0.5225], ["C", 0.8333, 0.8333, 0.5225], ["C", 0.6667, 1.0, 0.5225], ["C", 0.8333, 0.3333, 0.5225], ["C", 0.0, 0.6667, 0.5225], ["C", 0.0, 0.1667, 0.5225], ["Si", 0.1667, 0.5, 0.4818], ["Si", 0.3333, 0.8333, 0.4818], ["Si", 0.1667, 1.0, 0.4818], ["Si", 0.3333, 0.3333, 0.4818], ["Si", 0.5, 0.6667, 0.4818], ["Si", 0.5, 0.1667, 0.4818], ["Si", 0.6667, 0.5, 0.4818], ["Si", 0.8333, 0.8333, 0.4818], ["Si", 0.6667, 1.0, 0.4818], ["Si", 0.8333, 0.3333, 0.4818], ["Si", 0.0, 0.6667, 0.4818], ["Si", 0.0, 0.1667, 0.4818], ["C", 0.1667, 0.6667, 0.4682], ["C", 0.3333, 0.0, 0.4682], ["C", 0.1667, 0.1667, 0.4682], ["C", 0.3333, 0.5, 0.4682], ["C", 0.5, 0.8333, 0.4682], ["C", 0.5, 0.3333, 0.4682], ["C", 0.6667, 0.6667, 0.4682], ["C", 0.8333, 0.0, 0.4682], ["C", 0.6667, 0.1667, 0.4682], ["C", 0.8333, 0.5, 0.4682], ["C", 0.0, 0.8333, 0.4682], ["C", 0.0, 0.3333, 0.4682], ["Si", 0.1667, 0.6667, 0.4275], ["Si", 0.3333, 0.0, 0.4275], ["Si", 0.1667, 0.1667, 0.4275], ["Si", 0.3333, 0.5, 0.4275], ["Si", 0.5, 0.8333, 0.4275], ["Si", 0.5, 0.3333, 0.4275], ["Si", 0.6667, 0.6667, 0.4275], ["Si", 0.8333, 0.0, 0.4275], ["Si", 0.6667, 0.1667, 0.4275], ["Si", 0.8333, 0.5, 0.4275], ["Si", 0.0, 0.8333, 0.4275], ["Si", 0.0, 0.3333, 0.4275], ["C", 1.0, 0.5, 0.4141], ["C", 0.1667, 0.8333, 0.4141], ["C", 0.0, 0.0, 0.4141], ["C", 0.1667, 0.3333, 0.4141], ["C", 0.3333, 0.6667, 0.4141], ["C", 0.3333, 0.1667, 0.4141], ["C", 0.5, 0.5, 0.4141], ["C", 0.6667, 0.8333, 0.4141], ["C", 0.5, 1.0, 0.4141], ["C", 0.6667, 0.3333, 0.4141], ["C", 0.8333, 0.6667, 0.4141], ["C", 0.8333, 0.1667, 0.4141], ["Si", 1.0, 0.5, 0.3733], ["Si", 0.1667, 0.8333, 0.3733], ["Si", 0.0, 0.0, 0.3733], ["Si", 0.1667, 0.3333, 0.3733], ["Si", 0.3333, 0.6667, 0.3733], ["Si", 0.3333, 0.1667, 0.3733], ["Si", 0.5, 0.5, 0.3733], ["Si", 0.6667, 0.8333, 0.3733], ["Si", 0.5, 1.0, 0.3733], ["Si", 0.6667, 0.3333, 0.3733], ["Si", 0.8333, 0.6667, 0.3733], ["Si", 0.8333, 0.1667, 0.3733], ["C", 0.1667, 0.6667, 0.3597], ["C", 0.3333, 0.0, 0.3597], ["C", 0.1667, 0.1667, 0.3597], ["C", 0.3333, 0.5, 0.3597], ["C", 0.5, 0.8333, 0.3597], ["C", 0.5, 0.3333, 0.3597], ["C", 0.6667, 0.6667, 0.3597], ["C", 0.8333, 0.0, 0.3597], ["C", 0.6667, 0.1667, 0.3597], ["C", 0.8333, 0.5, 0.3597], ["C", 0.0, 0.8333, 0.3597], ["C", 0.0, 0.3333, 0.3597], ["H", 0.1667, 0.6667, 0.3367], ["H", 0.3333, 0.0, 0.3367], ["H", 0.1667, 0.1667, 0.3367], ["H", 0.3333, 0.5, 0.3367], ["H", 0.5, 0.8333, 0.3367], ["H", 0.5, 0.3333, 0.3367], ["H", 0.6667, 0.6667, 0.3367], ["H", 0.8333, 0.0, 0.3367], ["H", 0.6667, 0.1667, 0.3367], ["H", 0.8333, 0.5, 0.3367], ["H", 0.0, 0.8333, 0.3367], ["H", 0.0, 0.3333, 0.3367], ["Si", 0.9955, 0.5, 0.9994], ["Si", 0.1684, 0.8408, 0.9958], ["Si", 0.9999, 0.0122, 0.9996], ["Si", 0.1651, 0.3387, 0.0003], ["Si", 0.338, 0.6708, 0.9995], ["Si", 0.3306, 0.1801, 0.0001], ["Si", 0.5042, 0.5054, 0.9981], ["Si", 0.6719, 0.8361, 0.9999], ["Si", 0.504, 0.9997, 0.9988], ["Si", 0.6631, 0.3327, 0.9988], ["Si", 0.8338, 0.6676, 0.9986], ["Si", 0.8318, 0.1677, 0.0052], ["C", 0.1665, 0.6699, 0.0116], ["C", 0.3361, 0.0072, 0.0111], ["C", 0.1645, 0.1728, 0.0146], ["C", 0.3357, 0.5029, 0.0129], ["C", 0.5032, 0.8356, 0.0136], ["C", 0.5016, 0.339, 0.0134], ["C", 0.6688, 0.6687, 0.0132], ["C", 0.8327, 0.0018, 0.0152], ["C", 0.6641, 0.1682, 0.0139], ["C", 0.8309, 0.5002, 0.013], ["C", 0.0007, 0.8393, 0.0114], ["C", 0.9994, 0.3374, 0.0145], ["Si", 0.1665, 0.6676, 0.0531], ["Si", 0.3335, 0.001, 0.053], ["Si", 0.1664, 0.1675, 0.0546], ["Si", 0.3342, 0.5005, 0.0538], ["Si", 0.5004, 0.8336, 0.0541], ["Si", 0.5005, 0.3347, 0.0539], ["Si", 0.6668, 0.6665, 0.0538], ["Si", 0.8332, 0.9998, 0.0551], ["Si", 0.6658, 0.1668, 0.0546], ["Si", 0.8328, 0.5002, 0.0538], ["Si", 0.0004, 0.8344, 0.053], ["Si", 1.0, 0.3341, 0.0549], ["C", 0.1667, 0.5, 0.0677], ["C", 0.3333, 0.8333, 0.0677], ["C", 0.1667, 1.0, 0.0677], ["C", 0.3333, 0.3333, 0.0677], ["C", 0.5, 0.6667, 0.0677], ["C", 0.5, 0.1667, 0.0677], ["C", 0.6667, 0.5, 0.0677], ["C", 0.8333, 0.8333, 0.0677], ["C", 0.6667, 1.0, 0.0677], ["C", 0.8333, 0.3333, 0.0677], ["C", 0.0, 0.6667, 0.0677], ["C", 0.0, 0.1667, 0.0677], ["Si", 0.1667, 0.5, 0.1085], ["Si", 0.3333, 0.8333, 0.1085], ["Si", 0.1667, 1.0, 0.1085], ["Si", 0.3333, 0.3333, 0.1085], ["Si", 0.5, 0.6667, 0.1085], ["Si", 0.5, 0.1667, 0.1085], ["Si", 0.6667, 0.5, 0.1085], ["Si", 0.8333, 0.8333, 0.1085], ["Si", 0.6667, 1.0, 0.1085], ["Si", 0.8333, 0.3333, 0.1085], ["Si", 0.0, 0.6667, 0.1085], ["Si", 0.0, 0.1667, 0.1085], ["C", 0.1667, 0.6667, 0.122], ["C", 0.3333, 0.0, 0.122], ["C", 0.1667, 0.1667, 0.122], ["C", 0.3333, 0.5, 0.122], ["C", 0.5, 0.8333, 0.122], ["C", 0.5, 0.3333, 0.122], ["C", 0.6667, 0.6667, 0.122], ["C", 0.8333, 0.0, 0.122], ["C", 0.6667, 0.1667, 0.122], ["C", 0.8333, 0.5, 0.122], ["C", 0.0, 0.8333, 0.122], ["C", 0.0, 0.3333, 0.122], ["Si", 0.1667, 0.6667, 0.1627], ["Si", 0.3333, 0.0, 0.1627], ["Si", 0.1667, 0.1667, 0.1627], ["Si", 0.3333, 0.5, 0.1627], ["Si", 0.5, 0.8333, 0.1627], ["Si", 0.5, 0.3333, 0.1627], ["Si", 0.6667, 0.6667, 0.1627], ["Si", 0.8333, 0.0, 0.1627], ["Si", 0.6667, 0.1667, 0.1627], ["Si", 0.8333, 0.5, 0.1627], ["Si", 0.0, 0.8333, 0.1627], ["Si", 0.0, 0.3333, 0.1627], ["C", 1.0, 0.5, 0.1761], ["C", 0.1667, 0.8333, 0.1761], ["C", 0.0, 0.0, 0.1761], ["C", 0.1667, 0.3333, 0.1761], ["C", 0.3333, 0.6667, 0.1761], ["C", 0.3333, 0.1667, 0.1761], ["C", 0.5, 0.5, 0.1761], ["C", 0.6667, 0.8333, 0.1761], ["C", 0.5, 1.0, 0.1761], ["C", 0.6667, 0.3333, 0.1761], ["C", 0.8333, 0.6667, 0.1761], ["C", 0.8333, 0.1667, 0.1761], ["Si", 1.0, 0.5, 0.2169], ["Si", 0.1667, 0.8333, 0.2169], ["Si", 0.0, 0.0, 0.2169], ["Si", 0.1667, 0.3333, 0.2169], ["Si", 0.3333, 0.6667, 0.2169], ["Si", 0.3333, 0.1667, 0.2169], ["Si", 0.5, 0.5, 0.2169], ["Si", 0.6667, 0.8333, 0.2169], ["Si", 0.5, 1.0, 0.2169], ["Si", 0.6667, 0.3333, 0.2169], ["Si", 0.8333, 0.6667, 0.2169], ["Si", 0.8333, 0.1667, 0.2169], ["C", 0.1667, 0.6667, 0.2305], ["C", 0.3333, 0.0, 0.2305], ["C", 0.1667, 0.1667, 0.2305], ["C", 0.3333, 0.5, 0.2305], ["C", 0.5, 0.8333, 0.2305], ["C", 0.5, 0.3333, 0.2305], ["C", 0.6667, 0.6667, 0.2305], ["C", 0.8333, 0.0, 0.2305], ["C", 0.6667, 0.1667, 0.2305], ["C", 0.8333, 0.5, 0.2305], ["C", 0.0, 0.8333, 0.2305], ["C", 0.0, 0.3333, 0.2305], ["H", 0.1667, 0.6667, 0.2535], ["H", 0.3333, 0.0, 0.2535], ["H", 0.1667, 0.1667, 0.2535], ["H", 0.3333, 0.5, 0.2535], ["H", 0.5, 0.8333, 0.2535], ["H", 0.5, 0.3333, 0.2535], ["H", 0.6667, 0.6667, 0.2535], ["H", 0.8333, 0.0, 0.2535], ["H", 0.6667, 0.1667, 0.2535], ["H", 0.8333, 0.5, 0.2535], ["H", 0.0, 0.8333, 0.2535], ["H", 0.0, 0.3333, 0.2535], ["La", 0.0066, 0.9521, 0.8013], ["O", 0.2862, 0.3626, 0.7405], ["O", 0.9399, 0.9618, 0.85], ["Y", 0.4544, 0.3517, 0.8584], ["La", 0.1628, 0.9, 0.7324], ["O", 0.684, 0.5031, 0.8482], ["La", 0.9059, 0.2444, 0.9401], ["O", 0.7147, 0.5481, 0.7444], ["Y", 0.5647, 0.0274, 0.7275], ["La", 0.8356, 0.2452, 0.7956], ["O", 0.8269, 0.2529, 0.8485], ["O", 0.0552, 0.5163, 0.6902], ["O", 0.6754, 0.3569, 0.6236], ["O", 0.4193, 0.3265, 0.6698], ["N", 0.1731, 0.8495, 0.9589], ["O", 0.963, 0.8145, 0.6968], ["O", 0.1354, 0.6785, 0.8847], ["La", 0.383, 0.2342, 0.7687], ["O", 0.7331, 0.4309, 0.6873], ["La", 0.3274, 0.6319, 0.7325], ["O", 0.2554, 0.374, 0.8486], ["O", 0.6027, 0.0197, 0.6813], ["O", 0.4673, 0.3661, 0.9064], ["O", 0.5621, 0.719, 0.8497], ["La", 0.8918, 0.466, 0.7297], ["O", 0.7879, 0.1981, 0.7376], ["O", 0.771, 0.3594, 0.9042], ["O", 0.0276, 0.188, 0.8012], ["O", 0.6368, 0.0244, 0.7993], ["La", 0.3831, 0.0809, 0.9376], ["Y", 0.6819, 0.4838, 0.9313], ["O", 0.3297, 0.8382, 0.7105], ["O", 0.5115, 0.5089, 0.9626], ["O", 0.4478, 0.4334, 0.8001], ["O", 0.9948, 0.1723, 0.6817], ["O", 0.6454, 0.8114, 0.6248], ["O", 0.6942, 0.8459, 0.9654], ["La", 0.5717, 0.219, 0.6601], ["La", 0.1663, 0.6477, 0.9348], ["O", 0.9943, 0.5079, 0.6258], ["La", 0.1831, 0.1408, 0.6574], ["O", 0.0917, 0.3333, 0.9072], ["La", 0.0107, 0.1967, 0.8639], ["La", 0.5584, 0.8405, 0.9289], ["O", 0.772, 0.0662, 0.9048], ["N", 0.3194, 0.647, 0.7814], ["Y", 0.4555, 0.0515, 0.813], ["Y", 0.6495, 0.1553, 0.8807], ["O", 0.0879, 0.5047, 0.8268], ["La", 0.7063, 0.5317, 0.7969], ["La", 0.3614, 0.8281, 0.6597], ["N", 0.1949, 0.3416, 0.6303], ["La", 0.4793, 0.5471, 0.6446], ["O", 0.34, 0.6595, 0.6258], ["La", 0.5174, 0.4291, 0.7123], ["La", 0.9775, 0.8728, 0.934], ["La", 0.7733, 0.7894, 0.7341], ["Y", 0.1533, 0.7057, 0.7991], ["La", 0.3135, 0.6187, 0.8623], ["O", 0.1495, 0.3466, 0.9656], ["O", 0.9921, 0.0409, 0.9655], ["O", 0.7655, 0.7744, 0.7856], ["O", 0.5205, 0.9968, 0.9637], ["O", 0.8364, 0.1736, 0.6278], ["O", 0.1833, 0.0038, 0.9052], ["O", 0.8322, 0.6573, 0.9634], ["O", 0.3531, 0.6776, 0.9645], ["O", 0.5028, 0.0022, 0.6257], ["La", 0.554, 0.7847, 0.7991], ["O", 0.0445, 0.6872, 0.7557], ["O", 0.6124, 0.2767, 0.7889], ["Y", 0.2172, 0.4203, 0.7993], ["O", 0.8016, 0.6856, 0.9024], ["O", 0.3511, 0.1583, 0.6245], ["O", 0.8007, 0.6604, 0.625], ["O", 0.3658, 0.6148, 0.91], ["Y", 0.268, 0.9236, 0.8724], ["Y", 0.0258, 0.3624, 0.6544], ["N", 0.2498, 0.9895, 0.7852], ["O", 0.9854, 0.9981, 0.627], ["O", 0.3289, 0.8307, 0.833], ["O", 0.4439, 0.9497, 0.901], ["N", 0.5216, 0.6353, 0.6888], ["O", 0.1699, 0.828, 0.6289], ["O", 0.982, 0.4804, 0.9642], ["O", 0.9499, 0.6985, 0.8243], ["La", 0.7782, 0.9754, 0.6594], ["O", 0.0397, 0.4043, 0.7621], ["Y", 0.3172, 0.4076, 0.9327], ["Y", 0.7692, 0.739, 0.86], ["La", 0.9261, 0.6388, 0.6618], ["O", 0.4385, 0.1536, 0.7251], ["O", 0.5776, 0.8331, 0.7433], ["O", 0.6527, 0.3171, 0.9639], ["La", 0.9168, 0.513, 0.8618], ["La", 0.0257, 0.2157, 0.734], ["N", 0.4512, 0.1424, 0.8553], ["O", 0.0004, 0.9942, 0.7481], ["O", 0.32, 0.209, 0.9659]]}, "structure_after_r2scan": {"lattice_angstrom": [[9.228, 5.328, 0.0], [-9.228, 5.328, 0.0], [0.0, 0.0, 46.431]], "sites_fractional": [["Si", 0.0011, 0.4994, 0.5919], ["Si", 0.1671, 0.8302, 0.5933], ["Si", 0.9968, 0.9957, 0.5916], ["Si", 0.1706, 0.3286, 0.5937], ["Si", 0.3344, 0.6638, 0.5908], ["Si", 0.3357, 0.1605, 0.5894], ["Si", 0.4978, 0.4961, 0.5799], ["Si", 0.6611, 0.8312, 0.5893], ["Si", 0.4992, 0.9995, 0.5904], ["Si", 0.6706, 0.3395, 0.5899], ["Si", 0.8298, 0.6657, 0.5898], ["Si", 0.8326, 0.1667, 0.5928], ["C", 0.1674, 0.6648, 0.5781], ["C", 0.3314, 0.994, 0.5765], ["C", 0.1667, 0.1627, 0.5778], ["C", 0.3302, 0.4966, 0.5762], ["C", 0.4973, 0.8322, 0.5763], ["C", 0.5003, 0.3301, 0.5753], ["C", 0.6652, 0.6664, 0.5751], ["C", 0.8312, 0.999, 0.5778], ["C", 0.6675, 0.1684, 0.5778], ["C", 0.8368, 0.5025, 0.5766], ["C", 1.0, 0.8312, 0.578], ["C", 0.0018, 0.3316, 0.5789], ["Si", 0.1669, 0.667, 0.5369], ["Si", 0.3319, 0.9976, 0.5363], ["Si", 0.1657, 0.1654, 0.5368], ["Si", 0.3312, 0.4991, 0.5352], ["Si", 0.499, 0.8336, 0.536], ["Si", 0.4999, 0.3318, 0.5346], ["Si", 0.6673, 0.6676, 0.5345], ["Si", 0.8331, 0.0007, 0.5367], ["Si", 0.6675, 0.1671, 0.5367], ["Si", 0.8351, 0.5006, 0.5362], ["Si", 0.001, 0.833, 0.5368], ["Si", 0.0001, 0.3324, 0.5373], ["C", 0.1667, 0.5, 0.5225], ["C", 0.3333, 0.8333, 0.5225], ["C", 0.1667, 1.0, 0.5225], ["C", 0.3333, 0.3333, 0.5225], ["C", 0.5, 0.6667, 0.5225], ["C", 0.5, 0.1667, 0.5225], ["C", 0.6667, 0.5, 0.5225], ["C", 0.8333, 0.8333, 0.5225], ["C", 0.6667, 1.0, 0.5225], ["C", 0.8333, 0.3333, 0.5225], ["C", 0.0, 0.6667, 0.5225], ["C", 0.0, 0.1667, 0.5225], ["Si", 0.1667, 0.5, 0.4818], ["Si", 0.3333, 0.8333, 0.4818], ["Si", 0.1667, 1.0, 0.4818], ["Si", 0.3333, 0.3333, 0.4818], ["Si", 0.5, 0.6667, 0.4818], ["Si", 0.5, 0.1667, 0.4818], ["Si", 0.6667, 0.5, 0.4818], ["Si", 0.8333, 0.8333, 0.4818], ["Si", 0.6667, 1.0, 0.4818], ["Si", 0.8333, 0.3333, 0.4818], ["Si", 0.0, 0.6667, 0.4818], ["Si", 0.0, 0.1667, 0.4818], ["C", 0.1667, 0.6667, 0.4682], ["C", 0.3333, 0.0, 0.4682], ["C", 0.1667, 0.1667, 0.4682], ["C", 0.3333, 0.5, 0.4682], ["C", 0.5, 0.8333, 0.4682], ["C", 0.5, 0.3333, 0.4682], ["C", 0.6667, 0.6667, 0.4682], ["C", 0.8333, 0.0, 0.4682], ["C", 0.6667, 0.1667, 0.4682], ["C", 0.8333, 0.5, 0.4682], ["C", 0.0, 0.8333, 0.4682], ["C", 0.0, 0.3333, 0.4682], ["Si", 0.1667, 0.6667, 0.4275], ["Si", 0.3333, 0.0, 0.4275], ["Si", 0.1667, 0.1667, 0.4275], ["Si", 0.3333, 0.5, 0.4275], ["Si", 0.5, 0.8333, 0.4275], ["Si", 0.5, 0.3333, 0.4275], ["Si", 0.6667, 0.6667, 0.4275], ["Si", 0.8333, 0.0, 0.4275], ["Si", 0.6667, 0.1667, 0.4275], ["Si", 0.8333, 0.5, 0.4275], ["Si", 0.0, 0.8333, 0.4275], ["Si", 0.0, 0.3333, 0.4275], ["C", 1.0, 0.5, 0.4141], ["C", 0.1667, 0.8333, 0.4141], ["C", 0.0, 0.0, 0.4141], ["C", 0.1667, 0.3333, 0.4141], ["C", 0.3333, 0.6667, 0.4141], ["C", 0.3333, 0.1667, 0.4141], ["C", 0.5, 0.5, 0.4141], ["C", 0.6667, 0.8333, 0.4141], ["C", 0.5, 1.0, 0.4141], ["C", 0.6667, 0.3333, 0.4141], ["C", 0.8333, 0.6667, 0.4141], ["C", 0.8333, 0.1667, 0.4141], ["Si", 1.0, 0.5, 0.3733], ["Si", 0.1667, 0.8333, 0.3733], ["Si", 0.0, 0.0, 0.3733], ["Si", 0.1667, 0.3333, 0.3733], ["Si", 0.3333, 0.6667, 0.3733], ["Si", 0.3333, 0.1667, 0.3733], ["Si", 0.5, 0.5, 0.3733], ["Si", 0.6667, 0.8333, 0.3733], ["Si", 0.5, 1.0, 0.3733], ["Si", 0.6667, 0.3333, 0.3733], ["Si", 0.8333, 0.6667, 0.3733], ["Si", 0.8333, 0.1667, 0.3733], ["C", 0.1667, 0.6667, 0.3597], ["C", 0.3333, 0.0, 0.3597], ["C", 0.1667, 0.1667, 0.3597], ["C", 0.3333, 0.5, 0.3597], ["C", 0.5, 0.8333, 0.3597], ["C", 0.5, 0.3333, 0.3597], ["C", 0.6667, 0.6667, 0.3597], ["C", 0.8333, 0.0, 0.3597], ["C", 0.6667, 0.1667, 0.3597], ["C", 0.8333, 0.5, 0.3597], ["C", 0.0, 0.8333, 0.3597], ["C", 0.0, 0.3333, 0.3597], ["H", 0.1667, 0.6667, 0.3367], ["H", 0.3333, 0.0, 0.3367], ["H", 0.1667, 0.1667, 0.3367], ["H", 0.3333, 0.5, 0.3367], ["H", 0.5, 0.8333, 0.3367], ["H", 0.5, 0.3333, 0.3367], ["H", 0.6667, 0.6667, 0.3367], ["H", 0.8333, 0.0, 0.3367], ["H", 0.6667, 0.1667, 0.3367], ["H", 0.8333, 0.5, 0.3367], ["H", 0.0, 0.8333, 0.3367], ["H", 0.0, 0.3333, 0.3367], ["Si", 0.993, 0.4959, 0.999], ["Si", 0.1672, 0.8366, 0.9957], ["Si", 0.0009, 0.0111, 0.9998], ["Si", 0.1674, 0.3371, 0.0005], ["Si", 0.3377, 0.6695, 0.9997], ["Si", 0.3306, 0.1754, 0.9998], ["Si", 0.5021, 0.5022, 0.998], ["Si", 0.6701, 0.8336, 0.0006], ["Si", 0.504, 0.9966, 0.9985], ["Si", 0.6621, 0.3318, 0.9991], ["Si", 0.8324, 0.6643, 0.9986], ["Si", 0.831, 0.166, 0.0104], ["C", 0.1648, 0.6662, 0.0114], ["C", 0.336, 0.0039, 0.0109], ["C", 0.1656, 0.1708, 0.0145], ["C", 0.3355, 0.5019, 0.0131], ["C", 0.5027, 0.834, 0.0139], ["C", 0.4999, 0.3362, 0.0134], ["C", 0.6677, 0.6662, 0.0131], ["C", 0.8329, 0.0005, 0.0154], ["C", 0.6642, 0.1666, 0.0138], ["C", 0.8305, 0.498, 0.0132], ["C", 0.9997, 0.8376, 0.0111], ["C", 0.9991, 0.3343, 0.0144], ["Si", 0.1659, 0.6671, 0.0529], ["Si", 0.3334, 0.0, 0.0527], ["Si", 0.167, 0.1672, 0.0544], ["Si", 0.3346, 0.5002, 0.0537], ["Si", 0.4998, 0.8328, 0.0541], ["Si", 0.5002, 0.3347, 0.0538], ["Si", 0.6661, 0.6655, 0.0537], ["Si", 0.8332, 0.9989, 0.0558], ["Si", 0.6649, 0.1665, 0.0552], ["Si", 0.8326, 0.5002, 0.0537], ["Si", 0.0005, 0.8342, 0.0528], ["Si", 0.0008, 0.3344, 0.0554], ["C", 0.1667, 0.5, 0.0677], ["C", 0.3333, 0.8333, 0.0677], ["C", 0.1667, 1.0, 0.0677], ["C", 0.3333, 0.3333, 0.0677], ["C", 0.5, 0.6667, 0.0677], ["C", 0.5, 0.1667, 0.0677], ["C", 0.6667, 0.5, 0.0677], ["C", 0.8333, 0.8333, 0.0677], ["C", 0.6667, 1.0, 0.0677], ["C", 0.8333, 0.3333, 0.0677], ["C", 0.0, 0.6667, 0.0677], ["C", 0.0, 0.1667, 0.0677], ["Si", 0.1667, 0.5, 0.1085], ["Si", 0.3333, 0.8333, 0.1085], ["Si", 0.1667, 1.0, 0.1085], ["Si", 0.3333, 0.3333, 0.1085], ["Si", 0.5, 0.6667, 0.1085], ["Si", 0.5, 0.1667, 0.1085], ["Si", 0.6667, 0.5, 0.1085], ["Si", 0.8333, 0.8333, 0.1085], ["Si", 0.6667, 1.0, 0.1085], ["Si", 0.8333, 0.3333, 0.1085], ["Si", 0.0, 0.6667, 0.1085], ["Si", 0.0, 0.1667, 0.1085], ["C", 0.1667, 0.6667, 0.122], ["C", 0.3333, 0.0, 0.122], ["C", 0.1667, 0.1667, 0.122], ["C", 0.3333, 0.5, 0.122], ["C", 0.5, 0.8333, 0.122], ["C", 0.5, 0.3333, 0.122], ["C", 0.6667, 0.6667, 0.122], ["C", 0.8333, 0.0, 0.122], ["C", 0.6667, 0.1667, 0.122], ["C", 0.8333, 0.5, 0.122], ["C", 0.0, 0.8333, 0.122], ["C", 0.0, 0.3333, 0.122], ["Si", 0.1667, 0.6667, 0.1627], ["Si", 0.3333, 0.0, 0.1627], ["Si", 0.1667, 0.1667, 0.1627], ["Si", 0.3333, 0.5, 0.1627], ["Si", 0.5, 0.8333, 0.1627], ["Si", 0.5, 0.3333, 0.1627], ["Si", 0.6667, 0.6667, 0.1627], ["Si", 0.8333, 0.0, 0.1627], ["Si", 0.6667, 0.1667, 0.1627], ["Si", 0.8333, 0.5, 0.1627], ["Si", 0.0, 0.8333, 0.1627], ["Si", 0.0, 0.3333, 0.1627], ["C", 1.0, 0.5, 0.1761], ["C", 0.1667, 0.8333, 0.1761], ["C", 0.0, 0.0, 0.1761], ["C", 0.1667, 0.3333, 0.1761], ["C", 0.3333, 0.6667, 0.1761], ["C", 0.3333, 0.1667, 0.1761], ["C", 0.5, 0.5, 0.1761], ["C", 0.6667, 0.8333, 0.1761], ["C", 0.5, 1.0, 0.1761], ["C", 0.6667, 0.3333, 0.1761], ["C", 0.8333, 0.6667, 0.1761], ["C", 0.8333, 0.1667, 0.1761], ["Si", 1.0, 0.5, 0.2169], ["Si", 0.1667, 0.8333, 0.2169], ["Si", 0.0, 0.0, 0.2169], ["Si", 0.1667, 0.3333, 0.2169], ["Si", 0.3333, 0.6667, 0.2169], ["Si", 0.3333, 0.1667, 0.2169], ["Si", 0.5, 0.5, 0.2169], ["Si", 0.6667, 0.8333, 0.2169], ["Si", 0.5, 1.0, 0.2169], ["Si", 0.6667, 0.3333, 0.2169], ["Si", 0.8333, 0.6667, 0.2169], ["Si", 0.8333, 0.1667, 0.2169], ["C", 0.1667, 0.6667, 0.2305], ["C", 0.3333, 0.0, 0.2305], ["C", 0.1667, 0.1667, 0.2305], ["C", 0.3333, 0.5, 0.2305], ["C", 0.5, 0.8333, 0.2305], ["C", 0.5, 0.3333, 0.2305], ["C", 0.6667, 0.6667, 0.2305], ["C", 0.8333, 0.0, 0.2305], ["C", 0.6667, 0.1667, 0.2305], ["C", 0.8333, 0.5, 0.2305], ["C", 0.0, 0.8333, 0.2305], ["C", 0.0, 0.3333, 0.2305], ["H", 0.1667, 0.6667, 0.2535], ["H", 0.3333, 0.0, 0.2535], ["H", 0.1667, 0.1667, 0.2535], ["H", 0.3333, 0.5, 0.2535], ["H", 0.5, 0.8333, 0.2535], ["H", 0.5, 0.3333, 0.2535], ["H", 0.6667, 0.6667, 0.2535], ["H", 0.8333, 0.0, 0.2535], ["H", 0.6667, 0.1667, 0.2535], ["H", 0.8333, 0.5, 0.2535], ["H", 0.0, 0.8333, 0.2535], ["H", 0.0, 0.3333, 0.2535], ["La", 0.0166, 0.9296, 0.8013], ["O", 0.31, 0.3523, 0.7385], ["O", 0.9491, 0.9215, 0.8511], ["Y", 0.4565, 0.3278, 0.8583], ["La", 0.1837, 0.8856, 0.7322], ["O", 0.6908, 0.5002, 0.8516], ["La", 0.9102, 0.2179, 0.9409], ["O", 0.7319, 0.5344, 0.7446], ["Y", 0.5746, 0.9973, 0.7281], ["La", 0.8328, 0.2081, 0.7948], ["O", 0.816, 0.2128, 0.8484], ["O", 0.0804, 0.4458, 0.7], ["O", 0.6707, 0.3658, 0.6241], ["O", 0.4411, 0.3223, 0.6703], ["N", 0.1698, 0.8409, 0.9588], ["O", 0.9882, 0.7874, 0.6986], ["O", 0.1204, 0.6547, 0.8849], ["La", 0.4107, 0.223, 0.7669], ["O", 0.7685, 0.4121, 0.6864], ["La", 0.2986, 0.5972, 0.7359], ["O", 0.2586, 0.3486, 0.8524], ["O", 0.6112, 0.0008, 0.6812], ["O", 0.4648, 0.3389, 0.9073], ["O", 0.5578, 0.7123, 0.849], ["La", 0.8958, 0.4381, 0.7309], ["O", 0.802, 0.1712, 0.7376], ["O", 0.7649, 0.3407, 0.9028], ["O", 0.0239, 0.1532, 0.8084], ["O", 0.6135, 0.9963, 0.791], ["La", 0.3808, 0.0665, 0.937], ["Y", 0.6745, 0.4713, 0.9317], ["O", 0.3408, 0.815, 0.7094], ["O", 0.5059, 0.5019, 0.9624], ["O", 0.4445, 0.3832, 0.8055], ["O", 0.999, 0.1484, 0.6808], ["O", 0.6431, 0.8103, 0.624], ["O", 0.6991, 0.8497, 0.9664], ["La", 0.589, 0.2068, 0.6594], ["La", 0.1641, 0.6351, 0.9355], ["O", 0.9989, 0.5008, 0.6274], ["La", 0.1959, 0.142, 0.6555], ["O", 0.0817, 0.2925, 0.9083], ["La", 0.0087, 0.1621, 0.8637], ["La", 0.5581, 0.8113, 0.929], ["O", 0.7691, 0.04, 0.9056], ["N", 0.3277, 0.6065, 0.7852], ["Y", 0.4457, 0.0212, 0.8129], ["Y", 0.646, 0.1282, 0.8817], ["O", 0.0943, 0.4676, 0.8302], ["La", 0.7114, 0.5157, 0.7986], ["La", 0.3705, 0.819, 0.6585], ["N", 0.1921, 0.3313, 0.6302], ["La", 0.5239, 0.5478, 0.6423], ["O", 0.3461, 0.6507, 0.6258], ["La", 0.5386, 0.4285, 0.7109], ["La", 0.971, 0.8645, 0.935], ["La", 0.7883, 0.7765, 0.7333], ["Y", 0.1517, 0.6539, 0.7993], ["La", 0.3117, 0.5987, 0.8631], ["O", 0.1528, 0.3459, 0.9659], ["O", 0.9906, 0.0416, 0.9655], ["O", 0.777, 0.7587, 0.786], ["O", 0.5256, 0.9956, 0.9636], ["O", 0.8313, 0.1678, 0.6287], ["O", 0.1759, 0.9853, 0.9047], ["O", 0.8307, 0.6488, 0.9636], ["O", 0.3557, 0.6797, 0.9649], ["O", 0.5011, 0.9989, 0.6256], ["La", 0.5606, 0.7643, 0.7973], ["O", 0.1032, 0.6599, 0.7516], ["O", 0.6447, 0.2753, 0.7876], ["Y", 0.2206, 0.3808, 0.8034], ["O", 0.7524, 0.6942, 0.9086], ["O", 0.3609, 0.1603, 0.6235], ["O", 0.7997, 0.6643, 0.6243], ["O", 0.355, 0.5866, 0.9108], ["Y", 0.2596, 0.9006, 0.8726], ["Y", 0.0245, 0.3458, 0.6559], ["N", 0.2612, 0.9873, 0.7836], ["O", 0.9888, 0.991, 0.6268], ["O", 0.3142, 0.8053, 0.8321], ["O", 0.4316, 0.9166, 0.9014], ["N", 0.6115, 0.6473, 0.6837], ["O", 0.1697, 0.8236, 0.629], ["O", 0.9764, 0.4665, 0.9641], ["O", 0.9488, 0.6373, 0.8172], ["La", 0.7855, 0.9531, 0.6596], ["O", 0.0482, 0.3738, 0.7667], ["Y", 0.3101, 0.3788, 0.9322], ["Y", 0.7517, 0.7241, 0.8638], ["La", 0.9223, 0.6338, 0.6598], ["O", 0.458, 0.1305, 0.7241], ["O", 0.5773, 0.7936, 0.7422], ["O", 0.6479, 0.312, 0.9645], ["La", 0.9119, 0.4775, 0.8605], ["La", 0.0438, 0.2085, 0.731], ["N", 0.4505, 0.117, 0.8552], ["O", 0.0089, 0.9817, 0.7477], ["O", 0.3174, 0.1973, 0.9653]]}, "definitions": "The barrier for holes is the channel's valence edge less the insulator's, and that for electrons is the insulator's conduction edge less the channel's. By our own rule, the glass's valence edge passes over one filled level for every 20 anions, which in oxides usually puts it 0.2 to 0.7 eV under the highest, and with nitrogen can put it further. Its conduction edge passes over up to as many empty levels that are spread over fewer than ten atoms.", "notes_on_the_results": {"caveats": ["Half or more of this design's stacks partly crystallised, so its mean barriers aren't those of a wholly amorphous insulator."]}, "run_times": ["r²SCAN and HSE06 on the channel's crystal (8 atoms): 8 s on 16 vCPUs (Intel Xeon).", "melt, quench and vibrations of the glass with PET-MAD, 6 runs (97 atoms): 717 to 2,381 s each on 4 vCPUs (AMD EPYC, Intel Xeon).", "r²SCAN relaxation of the glass in the DFT code, 6 runs (97 atoms): 294 to 892 s each on 16 vCPUs (AMD EPYC, Intel Xeon).", "levels of the glass in the DFT code, once with HSE06 and twice with dielectric-dependent PBE0, 6 runs (97 atoms): 298 to 905 s each on 16 vCPUs (AMD EPYC, Intel Xeon).", "melt and quench of the insulator on the channel with PET-MAD, 10 runs (267 atoms): 892 to 1,541 s each on 16 vCPUs (AMD EPYC, Intel Xeon).", "r²SCAN relaxation of the stack in the DFT code, 10 runs (363 atoms): 247 to 696 s each on 16 vCPUs (AMD EPYC, Intel Xeon)."]}